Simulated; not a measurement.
{"formula": "Cd2TeSe", "space_group": "P-4m2", "property": "point defect", "of": {"defect": "Se vacancy"}, "method": {"name": "DD-RSH-CAM supercell at one k-point, with the atoms held where r²SCAN+rVV10 left them after a search in PBEsol, and corrected for its size", "program": "VASP 6.6.1, with our DFT code for the band gap and the permittivities, and pydefect 0.10.1 for the correction", "known_error": "Seven anion vacancies' levels were 0.2 eV from measured ones on average."}, "notes": ["Charges from +2 to 0 were calculated, in a supercell of 48 atoms whose images lie 11.8 Å apart. There, at one mean-value k-point, away from Γ, VASP relaxed seven defect structures with PBEsol, and then, with r²SCAN+rVV10, the best at each charge that the defect held. A relaxation stops, often at its first step in the second functional, once it is predicted to gain under 4 meV more in the first or 8 meV in the second, and that gain is counted. One that runs out of steps may have up to 50 meV left. The size correction (after Kumagai and Oba) uses a static permittivity of 10.3 to 10.4 by axis.", "The remaining notes are on the crystal's structure and ground state.", "Without spin–orbit coupling, a narrow gap in r²SCAN+rVV10 of a compound of Sb, Te, Hg or Tl can be too wide as well as too narrow.", "With spin–orbit coupling a gap in r²SCAN+rVV10 is usually too narrow, so it needn't be nearer the real one than the gap without."], "caution": "Some of these results are doubtful; see the notes after them.", "values": {"host_band_gap_eV": 1.76, "stable_charges": [2, 0], "further_charges_may_be_stable": true, "transition_levels": [{"charges": "+2/0", "above_valence_band_eV": 1.25, "below_conduction_band_eV": 0.52}]}, "structure": {"cell": {"a": 4.47, "c": 6.284}, "sites": [["Cd", "2g", 0, 0.5, 0.2679], ["Te", "1a", 0, 0, 0], ["Se", "1c", 0.5, 0.5, 0.5]], "relaxed_in": "r²SCAN+rVV10", "starting_structure": "a calculated one from the Materials Project"}, "ground_state": {"method": "r²SCAN+rVV10", "program": "our DFT code", "energy_above_hull_meV_per_atom": 15, "magnetic_order": "none"}, "notes_on_the_results": {"notes": ["VASP then ran DD-RSH-CAM on three of the defect's structures and on the perfect cell, with the atoms held. Those are the states that were stable in r²SCAN or might become so, and the hybrid hasn't tested any other charge. The valence-band top is the perfect cell's highest level, moved by r²SCAN's step from its k-point to the true top, and the gap of 1.8 eV is DD-RSH-CAM's by our DFT code. These values leave out spin–orbit coupling, which narrows the ground state's gap by 0.22 eV. DD-RSH-CAM's share of exact exchange falls from 100% at short range to 14% at long range, which is the inverse of the crystal's electronic permittivity, and is half way between at 0.4 Å.", "As the Fermi level rises through the gap, the defect's charge goes from +2 to 0. (+2/0) lies 1.25 eV above the valence-band top and 0.52 eV below the conduction-band bottom. It takes more than one electron at once (negative U), and there the charge +1 lies 0.46 eV higher by a hydrogen-like estimate. No negative state was found to be stable in the gap.", "Counting from the valence-band top, the study from r²SCAN+rVV10's energies, in HSE06's gap of 1.4 eV, has (+2/0) at 0.83 eV. That puts (+2/0) 0.52 eV below HSE06's conduction-band bottom.", "At a charge of +2, its 4 nearest Cd (at first 2.67 Å away) move about 0.8 Å outwards. At a charge of 0, its 4 nearest Cd (at first 2.67 Å away) move by up to 0.7 Å outwards and 0.8 Å inwards.", "No run was made at a negative charge, since the search stops where PBEsol shows no level of the defect's own for more electrons, so such a state isn't ruled out."]}, "run_times": {"this_property": ["Our DFT code, r²SCAN DFPT permittivity and Born charges with their ground state (4 atoms, 245 k-points, 1,296-point k-mesh for the density and further k-points of its own for the field's response): 49 s on 4 vCPUs (Intel Xeon 6975P-C).", "Our DFT code, RPA@r²SCAN dielectric matrix at one q-point with its ground state (4 atoms, 4 k-points, 1,127 empty bands, 150 eV screening cutoff): 8 s on 16 vCPUs (AMD EPYC).", "Our DFT code, DD-RSH-CAM single point (4 atoms, 108 k-points): 25 s on 16 vCPUs (AMD EPYC).", "Our DFT code, r²SCAN single point, 2 runs (4 atoms): 7 s (72 k-points) and 9 s (294 k-points) on 4 vCPUs (AMD EPYC).", "Our DFT code, r²SCAN single point with band energies, 3 runs (4 atoms, 245 k-points): from 7 s (bands at 3 k-points) to 16 s (bands at 100 k-points) on 4 vCPUs (AMD EPYC), summing to 33 s.", "Our DFT code, HSE06 single point (4 atoms, 108 k-points): 19 s on 16 vCPUs (AMD EPYC).", "Our DFT code, r²SCAN DFPT Γ-point phonons, permittivity and Born charges with their ground state (4 atoms, 245 k-points, 1,296-point k-mesh for the density and further k-points of its own for the field's response): 25 s on 16 vCPUs (AMD EPYC).", "pydefect, finite-size charge corrections, 8 runs: 2 to 3 s each on 4 vCPUs (AMD EPYC), summing to 17 s.", "Its runs, timed or not, include those on the perfect crystal, and the semilocal search for the defect's structures."]}}